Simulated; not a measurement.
{"formula": "MgNiZn", "space_group": "I4mm", "property": "Bader charges", "method": {"name": "r²SCAN, with Bader's analysis of the density", "program": "our DFT code", "known_error": "In our tests on over 100 crystals, our DFT code's and VASP's mean charges of an element differed by 0.01 e in the median, and by about 0.3 e at most, in perchlorates, where our DFT code's match a calculation with all the electrons."}, "notes": ["A Bader charge is not an oxidation state: in a salt it's usually smaller, and in an alloy it also counts how the atoms share the space.", "Our own script averages the atoms' charges, and gives any maximum of the density on a bond between two like atoms of a non-metal or metalloid to those atoms.", "Electrons between the atoms, as in an electride, count as an atom's unless the density has a maximum there."], "structure": {"cell": {"a": 3.001, "c": 9.383}, "sites": [["Mg", "2a", 0, 0, 0], ["Ni", "2a", 0, 0, 0.3297], ["Zn", "2a", 0, 0, 0.7002]], "relaxed_in": "r²SCAN", "starting_structure": "a calculated one from the Alexandria database"}, "values": {"mean_charges_e": {"Mg": 1.55, "Ni": -1.11, "Zn": -0.45}, "mean_basin_volumes_Å3": {"Mg": 5.8, "Ni": 19.0, "Zn": 17.5}}, "ground_state": {"method": "r²SCAN", "program": "our DFT code", "energy_above_hull_meV_per_atom": 105, "magnetic_order": "none"}, "notes_on_the_results": {"notes": ["The remaining notes are on the crystal's structure and ground state.", "The crystal lies 105 meV per atom above another structure of this formula, one built by analogy with a form of MgCoZn, in space group Imma."]}, "run_times": {"this_property": ["Our DFT code, r²SCAN single point with Bader charges (3 atoms, 6,561 k-points): 45 s on 4 vCPUs (Intel Xeon)."]}}